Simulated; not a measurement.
{"formula": "CsNH2", "space_group": "P1", "property": "effective masses", "method": {"name": "r²SCAN without spin–orbit coupling or phonons, as the bare bands' conductivity masses, averaged over each edge's carriers at 300 K", "program": "The DFT code and BoltzTraP2 26.3.1", "known_error": "In our tests against HSE06 with spin–orbit coupling, r²SCAN's mean masses were 8% off for the electrons of 12 semiconductors and 13% off for the holes of nine, which were mostly too light."}, "notes": ["A carrier's mass is the harmonic mean over directions.", "The distance to the next band is the least at one k-point, among the states within 0.1 eV of the edge.", "Coordinates of k are in the reciprocal axes of the conventional cell.", "The remaining notes are on the crystal's structure and ground state.", "The gap in r²SCAN is typically 20 to 30% too narrow, by our tests."], "caution": "The crystal's structure or ground state is in some doubt; see the notes after the results.", "values": {"electron_mass_mₑ": 0.43, "electron_masses_by_direction_mₑ": {"at 9° from [110]": 0.46, "across that direction": 0.41}, "electron_density_of_states_mass_mₑ": 0.42, "effective_density_of_conduction_states_at_300_K_per_cm3": 6.9e+18, "conduction_bottom_at": "Γ", "distance_to_the_next_conduction_band_eV": 2.24, "hole_mass_mₑ": 2.3, "hole_masses_by_direction_mₑ": {"at 4° from [1−1−1]": 0.93, "at 7° from [11−1]": 6.7, "at 10° from [101]": 14}, "hole_density_of_states_mass_mₑ": 4.4, "effective_density_of_valence_states_at_300_K_per_cm3": 2.4e+20, "valence_top_at": "zone-boundary point k = (0.5, 0, 0.5)", "distance_to_the_next_valence_band_eV": 1.94}, "structure": {"cell": {"a": 4.169, "b": 4.366, "c": 4.597, "alpha": 80.49, "beta": 68.07, "gamma": 77.4}, "sites": [["Cs", "1a", 0, 0, 0], ["N", "1a", 0.5701, 0.3892, 0.6337], ["H", "1a", 0.4358, 0.4841, 0.4837], ["H", "1a", 0.732, 0.5489, 0.5959]], "relaxed_in": "r²SCAN", "starting_structure": "a calculated one from the Open Quantum Materials Database"}, "ground_state": {"method": "r²SCAN", "program": "dft", "energy_above_hull_meV_per_atom": 10, "magnetic_order": "none"}, "notes_on_the_results": {"notes": ["The remaining notes are on the crystal's structure and ground state.", "Started from a learned potential's guess instead, DFT relaxes the crystal into another form, with space group Cm and 17.78 Å³ per atom, which is 5 meV per atom lower.", "The crystal lies 10 meV per atom above another structure of this formula, one built by analogy with a form of RbNH₂, in space group P2_1/m."]}, "run_times": {"this_property": ["r²SCAN single point with band energies, 5 runs (4 atoms, 140 k-points): from 8 s (bands at 123 k-points) to 12 s (bands at 320 k-points) on 4 vCPUs (Intel Xeon), summing to 53 s.", "BoltzTraP2, band interpolation and Boltzmann transport (4 atoms, 2 bands, 740 irreducible k-points): 22 s on 4 vCPUs (AMD EPYC).", "Together these used 5.0 vCPU-minutes."]}}